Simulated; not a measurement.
{"material": "amorphous Ge₅₀Sn₁₀Te₂₃S₁₇", "family": "infrared chalcogenide glasses", "design": {"base": "Ge", "second": "Te", "second_percent": 23, "third": "Sn", "third_percent": 10, "fourth": "S", "fourth_percent": 17}, "nominal_atomic_percent": {"Ge": 50.0, "S": 17.0, "Sn": 10.0, "Te": 23.0}, "method": "One cell of this glass, which learned potentials quenched from the melt and DFT then relaxed. One cell's values scatter about the glass's. The melts were cooled under a load, which was chosen to bring six trial glasses near their measured densities. So fast a quench leaves more disorder than a real glass has, and the composition may really crystallise or unmix. VASP then calculated the cells in r²SCAN+rVV10 at one k-point, without spin. A cell counts as relaxed if no force is over 0.15 eV/Å. A learned potential proposes how the ions follow a strain or a field, and directions in which it slides are pinned. That can leave one cell's modulus a fifth too high. The moduli are Voigt's averages, an upper bound. Neighbours are counted within 0.4 Å of the sum of their covalent radii but not across four-membered rings, and their means are over the atoms. The mean bond length averages each kind of bond's median. The formation energy is from the elements' crystals and molecules, whose runs had their own cutoff and k-meshes, with no correction. The electrons' responses are plain r²SCAN's. The spectrum is of independent electrons on a finer mesh, with the empty bands raised by HSE06's shift. Tauc's line is fitted where α is 100,000 to 400,000 per cm. The index is at 1550 nm, from that spectrum alone. The index leaves out the defects' absorption, below the Tauc gap or under 0.25 eV in r²SCAN. A nearly gapless cell's index can be a fifth from the others'.", "check_against_measurements": {"summary": "Against measurements on chalcogenide films and glasses, this method's mean error, and its root-mean-square error in a change, were: density 3% low and 4% (32 cases, and 1 with no value); Young's modulus 14% low and 20% (32 cases); index 7% high and 11% (18 cases); dielectric constant κ 4% high and 24% (8 cases, and 2 with no value); Tauc gap 22% low and 29% (27 cases). Over amorphous materials of all sorts, they were 1% high and 2% for 50 bond lengths, and 1% high and 13% for 53 coordination numbers. Between like materials the Tauc gap did no better than predicting no change. There were too few cases to judge dielectric constant κ. No formation energy or thermal conductivity was compared.", "properties": {"density": {"bar": "met", "least_change_taken_as_resolved": "10%"}, "Young's modulus": {"bar": "missed, with an error in a change of 20%, against a bar of 13% and 44% for predicting no change", "least_change_taken_as_resolved": "22%"}, "refractive index": {"bar": "missed, with an error in a change of 11%, against a bar of 3.5% and 22% for predicting no change", "least_change_taken_as_resolved": "13%"}, "mean bond length": {"bar": "missed, with an error in a change of 2.7% among films, against a bar of 2% and 22% for predicting no change", "least_change_taken_as_resolved": "4%"}, "mean coordination number": {"bar": "missed, with an error in a change of 13% (15% among films), against a bar of 10% and 69% for predicting no change", "least_change_taken_as_resolved": "17%"}}, "failed": {"Tauc gap, between like materials": "an error in a change of 29%, against a bar of 9% and 24% for predicting no change"}}, "atoms_in_the_cell": {"Ge": 50, "S": 17, "Sn": 10, "Te": 23}, "density_g_per_cm3": 5.212, "youngs_modulus_gpa": 46.273, "mean_coordination": 3.22, "mean_bond_length_angstrom": 2.593, "formation_energy_ev_per_atom": -0.031, "bulk_modulus_gpa": 30.63, "shear_modulus_gpa": 18.536, "failures": [], "structure_from_the_learned_potential": {"cubic_cell_side_angstrom": 13.925, "positions_angstrom": {"Ge": [[9.876, 6.092, 3.005], [10.433, 12.835, 8.938], [5.327, 6.124, 5.282], [3.664, 2.14, 10.387], [9.392, 11.893, 12.914], [7.339, 11.62, 11.441], [0.18, 11.575, 10.629], [7.715, 6.823, 13.809], [4.553, 5.149, 1.882], [9.323, 4.175, 4.645], [12.435, 4.834, 11.479], [7.982, 11.73, 9.046], [5.015, 9.56, 7.546], [11.118, 10.191, 0.893], [4.158, 13.554, 10.227], [6.855, 7.677, 3.683], [3.039, 4.936, 4.768], [6.911, 3.436, 7.831], [2.252, 11.804, 9.315], [11.075, 4.105, 6.545], [4.914, 3.485, 12.092], [1.962, 5.853, 10.581], [1.543, 3.403, 10.102], [1.335, 5.108, 6.556], [7.349, 3.335, 11.626], [5.954, 6.594, 9.847], [1.268, 10.846, 7.187], [13.545, 12.876, 6.558], [0.877, 12.614, 12.746], [0.194, 6.576, 12.273], [7.37, 12.709, 5.056], [7.848, 1.081, 10.874], [2.352, 6.725, 8.215], [7.497, 9.709, 7.689], [7.767, 4.829, 9.665], [3.248, 2.452, 4.711], [11.007, 4.885, 13.51], [13.909, 9.246, 4.445], [6.943, 4.18, 5.481], [5.839, 9.722, 12.195], [6.572, 9.757, 2.173], [12.346, 2.22, 7.588], [13.192, 11.514, 1.395], [7.949, 11.757, 2.796], [12.52, 10.174, 12.12], [4.77, 7.136, 7.595], [3.37, 10.433, 5.894], [0.812, 2.985, 7.731], [4.255, 5.802, 11.541], [7.523, 1.148, 8.436]], "S": [[6.24, 13.658, 11.714], [12.896, 8.118, 11.026], [2.226, 5.405, 2.644], [7.545, 6.032, 2.188], [11.348, 11.959, 6.66], [0.966, 8.516, 7.801], [7.148, 8.362, 10.766], [10.252, 7.018, 13.747], [10.469, 10.487, 11.098], [4.555, 3.185, 0.421], [7.648, 9.18, 0.24], [8.101, 10.55, 5.61], [9.656, 0.93, 7.726], [1.132, 10.74, 0.216], [9.098, 2.119, 3.701], [10.249, 11.477, 2.821], [8.973, 7.633, 4.682]], "Sn": [[10.112, 1.34, 1.386], [10.078, 7.856, 10.995], [10.816, 9.949, 5.023], [8.53, 7.131, 7.259], [10.027, 13.885, 5.258], [1.23, 7.946, 0.683], [12.911, 6.897, 8.407], [3.943, 10.706, 2.033], [1.109, 3.655, 0.834], [4.495, 0.73, 1.548]], "Te": [[4.512, 12.335, 4.449], [1.788, 1.444, 2.722], [3.909, 9.79, 9.932], [2.341, 1.037, 6.765], [5.815, 2.034, 4.281], [8.667, 3.59, 13.886], [4.439, 7.066, 13.839], [2.864, 8.675, 3.982], [7.599, 13.544, 0.936], [12.178, 3.976, 1.76], [13.669, 2.564, 11.795], [12.633, 8.181, 2.263], [13.093, 13.902, 0.31], [5.929, 13.104, 7.91], [12.628, 1.263, 5.106], [13.323, 13.71, 9.281], [0.301, 11.817, 3.75], [10.787, 8.736, 7.97], [10.173, 0.29, 11.661], [10.426, 4.788, 9.255], [3.071, 0.018, 12.852], [4.418, 3.782, 8.392], [12.876, 5.877, 5.539]]}}, "structure_relaxed_by_dft": {"cubic_cell_side_angstrom": 13.827, "positions_angstrom": {"Ge": [[9.592, 6.159, 2.652], [10.423, 12.62, 8.954], [5.357, 6.072, 5.363], [3.698, 2.24, 10.375], [9.308, 11.866, 12.868], [7.264, 11.68, 11.45], [0.116, 11.468, 10.626], [7.337, 6.911, 13.656], [4.463, 5.163, 1.918], [9.16, 4.076, 4.07], [12.144, 4.798, 11.217], [7.986, 11.648, 9.088], [5.021, 9.502, 7.583], [10.899, 10.167, 0.878], [4.075, 13.558, 10.139], [6.699, 7.664, 3.739], [3.092, 4.939, 4.789], [7.159, 3.658, 7.897], [2.28, 11.711, 9.407], [11.303, 3.946, 5.385], [4.964, 3.589, 12.025], [1.891, 5.878, 10.511], [1.572, 3.451, 10.064], [1.389, 5.169, 6.567], [7.411, 3.543, 11.586], [5.946, 6.554, 9.878], [1.384, 10.826, 7.247], [13.511, 12.725, 6.549], [0.989, 12.447, 12.713], [0.034, 6.473, 12.131], [7.334, 12.527, 5.204], [7.893, 1.269, 10.788], [2.283, 6.849, 8.211], [7.464, 9.557, 7.854], [8.076, 5.182, 9.762], [3.237, 2.468, 4.64], [10.882, 4.844, 13.388], [13.797, 9.174, 4.412], [7.021, 4.156, 5.443], [5.719, 9.825, 12.272], [6.336, 9.764, 2.275], [12.331, 2.131, 7.839], [13.1, 11.318, 1.334], [7.845, 11.671, 2.914], [12.269, 10.035, 12.073], [4.738, 7.087, 7.659], [3.418, 10.384, 5.903], [0.853, 3.025, 7.707], [4.17, 5.853, 11.461], [7.552, 1.265, 8.359]], "S": [[6.266, 13.764, 11.632], [12.761, 8.085, 10.89], [2.153, 5.416, 2.718], [7.223, 6.088, 2.106], [11.331, 11.768, 6.62], [0.858, 8.607, 7.753], [7.035, 8.387, 10.857], [10.183, 6.997, 13.589], [10.179, 10.228, 11.076], [4.334, 3.254, 0.378], [7.541, 9.22, 0.389], [8.042, 10.345, 5.716], [9.654, 0.759, 7.713], [1.053, 10.392, 0.101], [9.017, 1.905, 3.494], [10.121, 11.382, 2.915], [8.88, 7.492, 4.561]], "Sn": [[10.073, 1.185, 1.157], [9.886, 7.6, 10.972], [10.72, 9.704, 5.091], [8.409, 6.91, 7.24], [9.991, 13.689, 5.229], [1.093, 7.659, 0.641], [12.672, 6.372, 8.293], [3.602, 10.714, 2.127], [1.073, 3.773, 0.726], [4.519, 0.88, 1.568]], "Te": [[4.391, 12.375, 4.494], [1.717, 1.514, 2.616], [3.907, 9.72, 10.002], [2.323, 1.047, 6.678], [5.796, 1.998, 4.269], [8.537, 3.566, 0.142], [4.386, 7.143, 13.758], [2.824, 8.54, 4.091], [7.506, 13.399, 0.985], [12.133, 3.983, 1.736], [13.529, 2.574, 11.712], [12.509, 8.184, 2.208], [13.224, 0.022, 0.426], [5.92, 13.011, 7.961], [12.495, 1.521, 5.125], [13.416, 13.665, 9.176], [0.348, 11.742, 3.649], [10.728, 8.433, 7.942], [10.181, 0.349, 11.601], [10.574, 4.258, 7.939], [3.459, 13.188, 12.9], [4.518, 3.67, 8.288], [13.07, 5.949, 5.19]]}}, "run_times": ["melt and quench on a learned NEP in LAMMPS, and an anneal on PET-MAD-S 1.6, 6 runs (100 atoms): 841 to 1,203 s each on 4 vCPUs (AMD EPYC, Intel Xeon).", "r²SCAN+rVV10 relaxation in VASP, 6 runs (100 atoms): 459 to 1,252 s each on 16 vCPUs (AMD EPYC, Intel Xeon).", "r²SCAN response to a field in VASP, 3 runs (100 atoms): 1,696 to 3,795 s each on 16 vCPUs (AMD EPYC, Intel Xeon).", "r²SCAN+rVV10 force constants in VASP, 3 runs (100 atoms): 405 to 735 s each on 16 vCPUs (AMD EPYC, Intel Xeon).", "r²SCAN+rVV10 elastic constants in VASP, 6 runs (100 atoms): 809 to 1,361 s each on 16 vCPUs (AMD EPYC).", "HSE06 levels in VASP, 4 runs (100 atoms): 185 to 249 s each on 16 vCPUs (AMD EPYC, Intel Xeon).", "r²SCAN optical spectrum in VASP, 4 runs (100 atoms): 358 to 602 s each on 16 vCPUs (AMD EPYC, Intel Xeon).", "r²SCAN response to a field in VASP, with no result: 75 s on 16 vCPUs (Intel Xeon)."]}